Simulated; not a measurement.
{"material": "amorphous Ti₇₁Hf₁₅Zr₁₄ oxide", "family": "optical oxide films and glasses", "design": {"base": "Ti", "second": "Zr", "second_percent": 14, "third": "Hf", "third_percent": 15, "fourth": null, "fourth_percent": 0}, "nominal_atomic_percent": {"Hf": 5.0, "O": 66.67, "Ti": 23.67, "Zr": 4.67}, "method": "The learned potential PET-MAD-S 1.6 cooled 6 melts of about 100 atoms (starting temperature 2900 to 3300 K) at 64 to 72 K/ps, with its pressure corrected to DFT's, to 45% of their starting temperature, and then to 300 K in a few ps. r²SCAN+rVV10 then relaxed each glass's atoms and volume at 0 K. Springs kept the hot anions from pairing. So fast a quench leaves more disorder than a real glass has, and the composition may really crystallise or unmix. VASP then calculated the cells in r²SCAN+rVV10 at one k-point, without spin. A cell counts as relaxed if no force is over 0.15 eV/Å. A learned potential proposes how the ions follow a strain or a field, and directions in which it slides are pinned. That can leave one cell's modulus a fifth too high. The moduli are Voigt's averages, an upper bound. Neighbours are counted within 1.32 times the cation's usual distance to its three nearest anions, and their means are over the cations. The mean bond length averages each kind of bond's median. The formation energy is from the elements' crystals and molecules, whose runs had their own cutoff and k-meshes, with no correction. The electrons' responses are plain r²SCAN's. The spectrum is of independent electrons on a finer mesh, with the empty bands raised by HSE06's shift. Tauc's line is fitted where α is 30,000 to 200,000 per cm, and no gap is given where it ends well below the cells' lowest transitions. The index is at 633 nm, from ε∞ in a finite field, with that spectrum's dispersion.", "check_against_measurements": {"summary": "Against measurements on dense films and bulk glasses of oxides and oxynitrides, this method's mean error, and its root-mean-square error in a change, were: density 1% low and 5% (45 cases); Young's modulus 18% low and 21% (29 cases); index 1% high and 3% (34 cases); dielectric constant κ 3% low and 37% (76 cases); Tauc gap 13% low and 23% (31 cases, and 1 with no value). Over amorphous materials of all sorts, they were 1% high and 2% for 50 bond lengths, and 1% high and 13% for 53 coordination numbers. No formation energy or thermal conductivity was compared.", "properties": {"density": {"bar": "met", "least_change_taken_as_resolved": "12%"}, "Young's modulus": {"bar": "missed, with an error in a change of 21% (23% among films), against a bar of 11% and 64% for predicting no change", "least_change_taken_as_resolved": "26%"}, "refractive index": {"bar": "missed, with an error in a change of 4.1% among films, against a bar of 3.5% and 19% for predicting no change", "least_change_taken_as_resolved": "7%"}, "dielectric constant κ": {"bar": "missed, with an error in a change of 37% (45% among films), against a bar of 15% and 90% for predicting no change", "least_change_taken_as_resolved": "57%"}, "Tauc gap": {"bar": "missed, with an error in a change of 23%, against a bar of 9% and 39% for predicting no change", "least_change_taken_as_resolved": "26%"}, "mean bond length": {"bar": "missed, with an error in a change of 2.7% among films, against a bar of 2% and 22% for predicting no change", "least_change_taken_as_resolved": "4%"}, "mean coordination number": {"bar": "missed, with an error in a change of 13% (15% among films), against a bar of 10% and 69% for predicting no change", "least_change_taken_as_resolved": "17%"}}}, "density_g_per_cm3": {"mean": 5.038, "standard_error": 0.048, "cells": 6}, "youngs_modulus_gpa": {"mean": 138.301, "standard_error": 3.824, "cells": 6}, "refractive_index": {"mean": 2.345, "standard_error": 0.01, "cells": 4}, "static_dielectric_constant": {"mean": 27.14, "standard_error": 1.26, "cells": 4}, "tauc_gap_ev": {"mean": 4.178, "standard_error": 0.037, "cells": 4}, "mean_coordination": {"mean": 5.93, "standard_error": 0.044, "cells": 6}, "mean_bond_length_angstrom": {"mean": 2.007, "standard_error": 0.003, "cells": 6}, "formation_energy_ev_per_atom": {"mean": -3.418, "standard_error": 0.005, "cells": 6}, "reuss_lower_bound_on_youngs_modulus_gpa": 130.298, "neighbours": {"Hf": {"O": {"number": 6.733, "median_distance_angstrom": 2.123}}, "O": {"Hf": {"number": 0.502, "median_distance_angstrom": 2.123}, "Ti": {"number": 1.985, "median_distance_angstrom": 1.943}, "Zr": {"number": 0.478, "median_distance_angstrom": 2.15}}, "Ti": {"O": {"number": 5.58, "median_distance_angstrom": 1.943}}, "Zr": {"O": {"number": 6.857, "median_distance_angstrom": 2.15}}}, "spectrum": {"note": "Near and below the gap it includes the defect states that so fast a quench leaves.", "photon_energy_ev": [3.2, 3.7, 4.2, 4.7, 5.2, 5.7, 6.2, 6.7, 7.2], "epsilon_2": [0.0, 0.0, 0.028, 1.4, 4.145, 5.897, 6.167, 5.838, 5.716]}, "notes_on_the_results": {"remarks": ["HSE06's highest filled and lowest empty levels at Γ, which may be a defect's, lie 4.20, 4.34, 4.16, 4.36 eV apart in the cells. It puts the six levels on each side of the gap 1.20 eV further apart, on average, than r²SCAN does.", "Tauc's line is fitted to the cells' mean r²SCAN spectrum of independent electrons, raised by that much, where α is 30,000 to 200,000 cm⁻¹. α first reaches 10,000 cm⁻¹ at 4.35 eV and 100,000 cm⁻¹ at 4.70 eV.", "The cells' own indices are 2.335, 2.327, 2.372, 2.347, and those cells' mean density is 5.071 g/cm³."]}, "run_times": ["melt and quench on the learned potential PET-MAD-S 1.6 (with VASP's single points, to correct its pressure), 6 runs (99 to 102 atoms): 7,868 to 9,589 s each on 4 vCPUs (AMD EPYC).", "r²SCAN+rVV10 relaxation in VASP, 6 runs (99 to 102 atoms): 378 to 2,210 s each on 16 vCPUs (AMD EPYC, Intel Xeon).", "r²SCAN response to a field in VASP, 4 runs (99 to 102 atoms): 1,128 to 2,112 s each on 16 vCPUs (AMD EPYC, Intel Xeon).", "r²SCAN+rVV10 force constants in VASP, 4 runs (99 to 102 atoms): 619 to 922 s each on 16 vCPUs (AMD EPYC, Intel Xeon).", "r²SCAN+rVV10 elastic constants in VASP, 6 runs (99 to 102 atoms): 902 to 1,599 s each on 16 vCPUs (AMD EPYC, Intel Xeon).", "HSE06 levels in VASP, 4 runs (99 to 102 atoms): 266 to 342 s each on 16 vCPUs (AMD EPYC).", "r²SCAN optical spectrum in VASP, 4 runs (99 to 102 atoms): 601 to 1,171 s each on 16 vCPUs (AMD EPYC)."]}